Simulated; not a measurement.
{"formula": "Sr2FeGeN", "space_group": "P2_1/m", "property": "magnetic ground state among collinear orders", "method": {"name": "r²SCAN", "program": "dft", "known_error": "On metals of V to Ni other than oxides and halides in our tests, it told rightly whether a magnet has a net moment or is an antiferromagnet in 82 of 96, made strong magnets' net moments 14% too large on average, and gave moments to 13 of 22 that have no magnetic order. Its competing phases and elements may have used any of our builds. Put on one zero, their energies agreed within 0.13 meV per atom in nine of ten, but about one magnetic run in fifty ended in another state."}, "notes": ["The moments are spins alone, and a site's is that within a sphere whose radius is about 0.4 of its atom's shortest bond.", "Plain r²SCAN's moments in the antiferromagnetic metals that we tested were about right where the measured ones are large, but 1 to 2 μB too high where those are about 2 μB or less. Plain r²SCAN also gives moments, small or large, to many metals that have no magnetic order.", "r²SCAN puts the magnetic metals Cr, Fe and Co too low in energy beside many of their compounds, so this crystal's energy above the hull may be too high."], "caution": "Some of these results are doubtful; see the notes after them.", "structure": {"cell": {"a": 6.604, "b": 4.069, "c": 9.204, "beta": 111.35}, "sites": [["Sr", "2e", 0.1756, 0.25, 0.3792], ["Sr", "2e", 0.7534, 0.25, 0.9697], ["Fe", "2e", 0.2324, 0.25, 0.7521], ["Ge", "2e", 0.6204, 0.25, 0.2988], ["N", "2e", 0.0266, 0.25, 0.8299]], "relaxed_in": "r²SCAN", "starting_structure": "a calculated one from the Alexandria database"}, "values": {"magnetic_order": "antiferromagnetic", "kind_of_order_is_decided_in_this_method": true, "net_moment_μB_per_formula_unit": 0.0, "site_moments_μB": {"Fe": [2.26, -2.26], "Ge": [0.05, -0.05], "N": [0.06, -0.06]}, "list_of_orders": [{"order": "the ground state's order (spins opposed in none of the Fe–Fe pairs at 4.06 Å, all at 4.98 Å, all at 5.06 Å and none at 6.61 Å)", "energy_meV_per_magnetic_atom": -11.4}, {"order": "spins opposed in none of the Fe–Fe pairs at 4.06 Å, all at 4.98 Å, all at 5.06 Å and all at 6.61 Å", "energy_meV_per_magnetic_atom": -9.7}, {"order": "spins opposed in none of the Fe–Fe pairs at 4.06 Å, all at 4.98 Å, none at 5.06 Å and all at 6.61 Å", "energy_meV_per_magnetic_atom": -9.5}, {"order": "spins opposed in none of the Fe–Fe pairs at 4.06 Å, none at 4.98 Å, all at 5.06 Å and none at 6.61 Å", "energy_meV_per_magnetic_atom": -7.4}, {"order": "parallel spins", "energy_meV_per_magnetic_atom": 0}, {"order": "spins opposed in all of the Fe–Fe pairs at 4.06 Å, half at 4.98 Å, half at 5.06 Å and none at 6.61 Å", "energy_meV_per_magnetic_atom": 2.9}]}, "ground_state": {"method": "r²SCAN", "program": "dft", "energy_above_hull_meV_per_atom": 73}, "notes_on_the_results": {"notes": ["By their coarse meshes of k-points, the list's energies can be several meV off.", "Spins are parallel out to 4.07 Å, and opposed in all of the Fe–Fe pairs at 4.97 Å and in all at 5.07 Å. The spins form alternating (001) layers, 4.3 Å apart.", "This is the lowest state found from 16 collinear starts. The list's distances and energies, per Fe, are from rougher runs with fewer k-points, on the structure relaxed from parallel spins. With the two compared states relaxed and with the full k-points, this state lies 9.6 meV per Fe below parallel spins. The list leaves out further states, from −6.0 up."]}}